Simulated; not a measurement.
{"title": "A matched pair for the selective deposition of Mo: Mo(PhEt)₂, with BuSH as the inhibitor, on Mo(110) and on Si₃N₄", "precursor": "Mo(PhEt)₂ [bis(ethylbenzene)molybdenum]", "inhibitor": "BuSH [butanethiol]", "co-reactant": "H₂ [hydrogen]", "series": ["Selective deposition: each precursor, after BuSH [butanethiol], on two surfaces. The first is bare Mo(110), and the second is amorphous Si₃N₄ with 4.3 NH₂ and 4.3 NH per nm²", "Selective deposition: Mo(PhEt)₂ [bis(ethylbenzene)molybdenum], after each inhibitor, on two surfaces. The first is bare Mo(110), and the second is amorphous Si₃N₄ with 4.3 NH₂ and 4.3 NH per nm²"], "method": "Plane-wave PAW DFT, on periodic slabs. Learned potentials quenched any glass and proposed the poses and paths, and r²SCAN+rVV10 refined the lowest, so it gives the structures, bond lengths and charges. The other functionals' energies are single points on those structures, with hybrids only where the slab has a gap. A lower pose or path may exist, and only a few sorts of first reaction were searched. On a layer those were up to three sorts at what is left of the surface, and one attack on the inhibitor.", "known_errors": "Such calculations failed our test of whether they predict a measured selectivity. A kinetic rule, which we fixed beforehand, turned their energies into a call of growth on one surface, on the other, or with no selectivity. It was right for 22 of 50 published cases (44%), where always saying “no selectivity” is right for 25. Of the 25 selective cases it got 6 and had 3 backwards, and it called 9 of the other 25 selective. Where all the functionals agreed it was right for 19 of 38. On 24 further cases it got 11, as does that same guess. This tests the slabs, the energies and that rule together, and says nothing of any one energy's accuracy. The simpler comparisons of rates that are given here weren't tested themselves, and neither they nor the methods' agreement should be read as a forecast of whether or where a film grows. Each surface is one small, ideal patch, which is taken to stay as it is. A rate is that of the most reactive site that was found, however scarce, so a face with few such sites can seem as reactive as one with many. Steps, grain boundaries, dirt, later reactions, the precursor's decomposition in the gas and the growth of nuclei are left out, so a ratio of first steps' rates isn't a film's selectivity. This method's transition states missed our check against measurements: r²SCAN+rVV10 put 18 of 19, mostly of small molecules on silicon and metals, lower against the gas than experiments do, and was off by 0.38 eV on average (76% of their mean size, or 3.7 decades in a rate at 250 °C), and rev-vdW-DF2 by 0.30 eV (59%). A second check judged r²SCAN+rVV10's mean errors by pass marks that we fixed beforehand. Its measurements are mostly of small molecules, and its desorptions mostly of weakly bound ones, near 200 K. The 55 free-energy barriers to desorption from metals were 22% off, mostly too high, which passes, but is no better than guessing one value for all (rev-vdW-DF2 was 30% off, mostly too low, and misses). Without Au and Ag r²SCAN+rVV10's error is 32%, which would miss. The 31 on bare oxides and graphite were 18% off, which passes (rev-vdW-DF2 was 29% off, and misses). The 20 prefactors of desorption were 1.5 decades off, mostly too high, which only just passes, but is no better than guessing one value for all. The 16 free-energy barriers to a first reaction on metals were 26% off, mostly too low, which misses (rev-vdW-DF2 was 26% off, mostly too low, and misses). The 14 free-energy barriers to a layer's decomposition on metals were 51% off, mostly too high, which misses, and is no better than guessing one value for all (rev-vdW-DF2 was 50% off, and misses). The worst was four times too high, in a perfect layer that left its fragments no free site, and 3 more layers gave no value. The 10 chances that a precursor reacts at a collision were 4.2 decades off, too high in 8, which misses, and is no better than guessing one value for all (rev-vdW-DF2 was 4.0 decades off, too high in 8, and misses). About half of those references are our estimates from the dose that saturates a face, whereas the calculation is for its best site. The 12 chances that H₂ or CH₄ reacts at a collision with a metal were 1.6 decades off, too high in 12, which passes (rev-vdW-DF2 was 1.0 decades off, too high in 10, and passes). The 43 full layers' densities were 27% off, which misses. On metals the outcome was right for 42 of 43 molecules that react on heating, and 18 of 27 that leave whole, which misses. Another 5 of its slowest cases hadn't ended. No rate was checked for a precursor of Mo, Ru or Hf, on a native oxide, or for any precursor on a layer. The Si₃N₄ slab isn't in its lowest form. The values here count from the slab as it was prepared, unless they say otherwise.", "definitions": "Energies are electronic ones, in eV, with no zero-point term. A binding energy, a top and a reaction energy count from the surface and the molecule apart, and are negative where they lie lower. A reaction's top is its highest saddle, or what stands in for one, and its products may lie higher still. Its barrier is that top above the whole molecule's bound state, as it's given. No barrier was searched between that state and the gas or a path's start, so the desorption barrier is taken as the binding's size. A reaction's values are those of the site where its path was followed, and its product may lie lower at another. A table of the fastest reaction's rates takes each method's own fastest at each temperature. But on a layer each reaction's way in from the gas was followed too, and gives the top where it's the harder step. A layer's loss counts from the intact layer, with any co-reactant apart. It's that of one of the better-held molecules, so a weaker one may go sooner, and the last ones later. A method that has no value for it is given r²SCAN+rVV10's in the fates. Those and the uptakes are a freshly dosed layer's, before any co-reactant. A star marks what is bound to the surface, and ·H a molecule or ligand that has taken up a hydrogen.", "rates": {"about": "Rates are by transition-state theory, from each named method's energies on r²SCAN+rVV10's structures, with a value for each temperature. The spread is the range of the methods' logarithms. rev-vdW-DF2 and optB88-vdW are close kin, so their agreement shows little. Gases are ideal, with their translation, rigid rotation, symmetry number and spin. Calculated vibrations are r²SCAN+rVV10's harmonic ones, of the whole molecule and of the surface's light atoms that it engages. A small imaginary one counts as real, and any under 50 cm⁻¹ is raised to that. Estimated vibrations come from a rule of ours, which turns a gas's rigid motions into soft vibrations and is fitted to calculated ones, so their prefactors are only typical ones. On 919 calculated states, most of them outside that fit, it misses the free energy's thermal part by 12% on average (about 13-fold in a rate at 280 °C), and by far more with bulky ligands, so it's shifted to match a like calculated state where there is one. For a bulky precursor that is bonded or reacting on an insulator's layer, that shift instead comes from fits of ours to how tightly its structure is held, made on about 4,000 calculated states. With each face left out in turn, they miss those states' thermal part by 5% on average (about threefold in a rate at 250 °C). They're less sure in the most crowded states, and at a top that is no saddle. On a conductor's layer the same fits are used, and are less sure, since they were made on insulators. They're corrected there by half of their mean miss on the clean face, for that precursor or else for others. Every site is taken to cover 0.2 nm², to match the calculated one, to ignore its neighbours and to trap each molecule that strikes it while it's empty. Desorption follows from that by detailed balance. “At once” marks a constant over kT/h, about 10¹³ s⁻¹, where this theory fails and no spread is given. A reaction's rate is how fast an unreacted site is converted for good, if that were its only reaction. A product can fall back until its by-product leaves, or until a further step uses it up, which is assumed to take a second. Only the time that a site spends unreacted is counted, so a rate can exceed that step's. A layer's group that leaves as a molecule counts as lost only once it's in the gas. An H atom that splits off an arriving molecule on a metal is assumed not to return. The rate includes the wait for a molecule, so it can't exceed the collisions, and methods that all reach that limit may still differ on the barrier. Tunnelling, other conformers and a weakly bound molecule's free gliding are left out, so the spread isn't the whole error. These are single steps on an ideal face, and not rates of growth.", "celsius": [150, 250, 350], "pressures_Pa": {"inhibitor": 100, "co-reactant": 100}}, "surfaces": {"Mo(110)": {"is": "bare Mo(110)", "work_function_eV": {"r²SCAN+rVV10": 4.74}}, "Si₃N₄": {"is": "amorphous Si₃N₄ with 4.3 NH₂ and 4.3 NH per nm²", "note": "This is one patch of 1.2 nm² of one glass, whose sites differ from each other and from other patches'. Its top has tetrahedra that share an edge, which may be unusually reactive.", "slab's_band_edges_from_the_vacuum_eV": {"r²SCAN+rVV10": {"highest_filled": -4.53, "lowest_empty": -0.76}, "HSE06-D3(BJ)": {"highest_filled": -5.15, "lowest_empty": -0.75}}}}, "inhibitor_on_the_clean_surfaces": {"Mo(110)": {"cell": "1.12 nm², 64 atoms before the gas, 3×3 k-points and 510 eV", "whole_molecule": {"held_by": "2 bonds between its S and the face's Mo", "shortest_distances_Å": {"its S to the face's Mo": 2.42}, "bader_charge_of_the_bound_molecule_e": -0.24, "binding_energy_eV": {"r²SCAN+rVV10": -2.05, "rev-vdW-DF2": -1.85, "optB88-vdW": -1.84, "spread": "0.21 eV (10%)"}, "vibrations": "calculated", "desorption": {"log10_prefactor_per_second_at_250_C": 18.1, "log10_rate_constant_per_second": {"r²SCAN+rVV10": [-5.5, -0.9, 2.1], "rev-vdW-DF2": [1.0, 3.7], "optB88-vdW": [-2.9, 1.1, 3.8]}}}, "fastest_reaction_by_r²SCAN+rVV10_at_250_C": {"equation": "BuSH → SBu* + H*, by S–H scission", "sort": "scission of its S–H bond", "lengths_at_its_top_Å": {"S–H, parting": 1.41}, "bader_charge_of_the_gas's_atoms_at_its_end_e": -1.1, "vibrations": "calculated", "log10_prefactor_per_second_at_250_C": 12.3}, "other_reactions": [{"equation": "BuSH → C₄H₉S* + H*"}, {"equation": "BuSH → C₄H₉S* + H*, by C–H scission"}]}, "Si₃N₄": {"cell": "1.16 nm², 105 atoms before the gas, 1×1 k-points and 510 eV", "whole_molecule": {"held_by": "1 hydrogen bond between its H and the face's N and 1 hydrogen bond between its S and the face's H", "shortest_distances_Å": {"its H to the face's N": 2.03, "its S to the face's H": 2.5}, "bader_charge_of_the_bound_molecule_e": -0.04, "binding_energy_eV": {"r²SCAN+rVV10": -0.77, "rev-vdW-DF2": -0.71, "optB88-vdW": -0.87, "HSE06-D3(BJ)": -0.88, "ωB97M-V": -0.77, "spread": "0.17 eV (22%)"}, "vibrations": "calculated", "desorption": {"log10_prefactor_per_second_at_250_C": 17.4, "log10_rate_constant_per_second": {"r²SCAN+rVV10": [9.4, 10.9], "rev-vdW-DF2": [10.1, 11.5, 12.4], "optB88-vdW": [8.2, 9.9, 11.1], "HSE06-D3(BJ)": [8.0, 9.8, 11.0], "ωB97M-V": [9.4, 10.9]}}}, "fastest_reaction_by_r²SCAN+rVV10_at_250_C": {"equation": "NH₂* + BuSH → SBu* + NH₃", "sort": "condensation of its S–H with the face's N–H group", "lengths_at_its_top_Å": {"S–H, parting": 2.42, "H–N, forming": 1.02, "Si–S, forming": 2.84}, "desorption_barrier_of_the_by_product_eV": {"r²SCAN+rVV10": 0.54, "rev-vdW-DF2": 0.51, "optB88-vdW": 0.57, "HSE06-D3(BJ)": 0.56, "ωB97M-V": 0.55, "spread": "0.06 eV (11%)"}, "vibrations": "calculated", "log10_prefactor_per_second_at_250_C": 11.6}, "other_reactions": [{"equation": "BuSH → SBu* + H*, by S–H scission, opening one of the face's Si–N bonds", "notes_on_the_results": {"doubts": ["At 250 °C its product mostly falls back."]}}]}}, "inhibitor_layers": {"Mo(110)": {"form": "a layer of C₄H₉S from BuSH, held by S–Mo bonds (BuSH → C₄H₉S* + ½ H₂)", "molecules_in_the_cell": 9, "molecules_per_nm2": 5.9, "height_Å": 7.8, "bonds_to_the_face": {"S–Mo": {"for_each_molecule": 3.0, "mean_Å": 2.52}}, "share_of_the_face_hidden_from_above": 1.0, "widest_opening_from_above_Å": 0.0, "widest_opening_with_one_missing_Å": 0.5, "energy_of_adding_the_first_eV": {"r²SCAN+rVV10": -3.02, "rev-vdW-DF2": -2.81, "optB88-vdW": -2.8, "spread": "0.22 eV (7%)"}, "loss_by_heat": {"equation": "C₄H₉S* → C₄H₉* + S*", "doubts": ["Some of these results are doubtful; see the notes after them."], "reaction_energy_eV": {"r²SCAN+rVV10": -0.21, "rev-vdW-DF2": -0.24, "optB88-vdW": -0.14, "spread": "0.10 eV (48%)"}, "vibrations": "calculated and estimated", "notes_on_the_results": {"doubts": ["By r²SCAN+rVV10 at 250 °C its product mostly falls back, so its rate of crossing is an upper limit on its decomposing by this path.", "In C₄H₉S* → C₄H₉* + S* nothing was followed to the gas. Its products were reached by no joined path, and may still lie far above their lowest places. So the molecule may decompose nearly as fast as it crosses that top.", "Its reaction energy is that of a lower form of the product, to which no way was calculated.", "The layer is crowded, in that its weakest molecule gains 0.7 eV less than a lone one in r²SCAN+rVV10. Any one molecule's loss can relieve that, so a fast loss may only thin the layer."]}}, "loss_by_H₂": {"equation": "C₄H₉S* + H₂ → BuSH + H*", "doubts": ["Some of these results are doubtful; see the notes after them."], "reaction_energy_with_the_by_product_in_the_gas_eV": {"r²SCAN+rVV10": 1.88, "rev-vdW-DF2": 1.78, "optB88-vdW": 2.0, "spread": "0.22 eV (12%)"}, "vibrations": "calculated", "log10_rate_per_molecule_per_second": {"r²SCAN+rVV10": [-17.1, -10.2, -5.9], "rev-vdW-DF2": [-13.7, -7.8, -4.8], "optB88-vdW": [-15.5, -9.7, -6.6], "spread": [3.4, 2.4, 1.8]}, "notes_on_the_results": {"doubts": ["Its path passes through a minimum at -1.18 eV in r²SCAN+rVV10, and its rate includes the wait there, with another state's vibrations standing in for that minimum's.", "Its saddle is that of one stage of the reaction, and wasn't joined to the reactants and the product, so a higher one may lie on the way.", "The saddle relaxes back to a split H₂, whose energy is known only in r²SCAN+rVV10. The other methods' rates shift that by their median difference in 35 like losses on this face.", "This is of H₂'s binding. No bound state of the whole molecule was found.", "The layer is crowded, in that its weakest molecule gains 0.7 eV less than a lone one in r²SCAN+rVV10. Any one molecule's loss can relieve that, so a fast loss may only thin the layer."]}}}, "Si₃N₄": {"height_Å": 4.0, "bonds_to_the_face": {"S–Si": {"for_each_molecule": 1.0, "mean_Å": 2.16}}, "share_of_the_face_hidden_from_above": 0.75, "widest_opening_with_one_missing_Å": 5.9, "face's_protons_left_in_the_cell": {"N–H": 9}, "energy_of_adding_the_first_eV": {"r²SCAN+rVV10": -0.42, "rev-vdW-DF2": -0.42, "optB88-vdW": -0.54, "HSE06-D3(BJ)": -0.61, "ωB97M-V": -0.45, "spread": "0.19 eV (45%)"}, "notes_on_the_results": {"doubts": ["By r²SCAN+rVV10 this form wouldn't be taken up in 100 s at 100 Pa and then stay for a second, between 100 and 300 °C, so the layer may not form."]}}}, "precursor_on_a_full_layer": {"Mo(110)": {"note": "These take the layer as given, though r²SCAN+rVV10 doesn't show it to stay at 150 or 250 or 350 °C.", "cell": "1.54 nm², with 214 atoms in the slab and its layer, 2×2 k-points and a cutoff of 510 eV", "whole_molecule": {"held_by": "no bond or hydrogen bond, going by distances", "shortest_distances_Å": {"its H to an inhibitor's H": 2.16}, "height_of_its_Mo_above_the_undisturbed_layer's_highest_heavy_atom_Å": 4.6, "bader_charge_of_the_bound_molecule_e": 0.01, "binding_energy_eV": {"r²SCAN+rVV10": -0.47, "rev-vdW-DF2": -0.4, "optB88-vdW": -0.65, "spread": "0.25 eV (53%)"}, "vibrations": "estimated", "desorption": {"log10_rate_constant_per_second": {"r²SCAN+rVV10": ["at once", "at once", "at once"], "rev-vdW-DF2": ["at once", "at once", "at once"], "optB88-vdW": [12.1, "at once", "at once"]}}}}, "Si₃N₄": "It wasn't calculated, since this layer isn't shown to stay at any of these temperatures, by any of the methods."}, "precursor_on_a_layer_with_one_molecule_missing": {"Mo(110)": {"note": "These take the layer as given, though r²SCAN+rVV10 doesn't show it to stay at 150 or 250 or 350 °C.", "cell": "1.54 nm², with 200 atoms in the slab and its layer, 2×2 k-points and a cutoff of 510 eV", "whole_molecule": {"held_by": "no bond or hydrogen bond, going by distances", "shortest_distances_Å": {"its C to an inhibitor's H": 2.58}, "height_of_its_Mo_above_the_undisturbed_layer's_highest_heavy_atom_Å": 3.3, "bader_charge_of_the_bound_molecule_e": 0.01, "binding_energy_eV": {"r²SCAN+rVV10": -0.65, "rev-vdW-DF2": -0.56, "optB88-vdW": -0.86, "spread": "0.30 eV (46%)"}, "vibrations": "estimated", "desorption": {"log10_rate_constant_per_second": {"r²SCAN+rVV10": [12.0, "at once", "at once"], "rev-vdW-DF2": ["at once", "at once", "at once"], "optB88-vdW": [9.5, 11.3, 12.4]}}}, "fastest_reaction_by_r²SCAN+rVV10_at_250_C": {"equation": "Mo(PhEt)₂ → C₁₆H₁₉Mo* + H*, by C–H scission", "doubts": ["Some of these results are doubtful; see the notes after them."], "sort": "scission of one of its C–H bonds", "lengths_at_its_top_Å": {"C–H, parting": 1.6}, "reaction_energy_eV": {"r²SCAN+rVV10": 0.39, "rev-vdW-DF2": 0.74, "optB88-vdW": 0.35, "spread": "0.39 eV (100%)"}, "vibrations": "estimated", "notes_on_the_results": {"doubts": ["By r²SCAN+rVV10 at 250 °C its H could return within a second, so its rate holds only if that H is carried off.", "Its saddle wasn't followed down to the reactants and the products."]}}}, "Si₃N₄": "It wasn't calculated, since this layer isn't shown to stay at any of these temperatures, by any of the methods."}}